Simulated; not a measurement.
{"formula": "C10H12CdN4O4", "space_group": "P-1", "property": "doping limits", "method": {"name": "r²SCAN+rVV10 supercells of the charged native defects, at one k-point, corrected for their size, and set against HSE06's band edges", "program": "VASP 6.6.1, with our DFT code for the band edges and the permittivity, and pydefect 0.10.1 for the correction", "known_error": "Where two crystals' limits differed by 0.75 eV or more, the one with the lower value had reached the higher measured carrier density in 26 of 26 p-type pairs, mostly against three oxides, and 36 of 47 n-type ones, and in wide gaps the limits can be too hopeful by 0.7 eV or more."}, "notes": ["A limit is the Fermi level at which the first of these native defects costs nothing, and says nothing of whether a dopant dissolves or is shallow.", "The remaining notes are on the crystal's structure and ground state.", "The gap in r²SCAN+rVV10 is typically 20 to 30% too narrow, by our tests."], "caution": "Some of these results are doubtful; see the notes after them.", "values": {"host_band_gap_eV": 4.93, "p_type_limit_above_valence_band_eV": 1.97, "n_type_limit_below_conduction_band_eV": null, "growth_for_these_limits": "the one that needs the least gas"}, "structure": {"cell": {"a": 5.011, "b": 6.731, "c": 10.36, "alpha": 74.21, "beta": 84.81, "gamma": 68.72}, "sites": [["Cd", "1a", 0, 0, 0], ["C", "2i", 0.0427, 0.0159, 0.4304], ["C", "2i", 0.0324, 0.0615, 0.669], ["C", "2i", 0.2157, 0.133, 0.3636], ["C", "2i", 0.3647, 0.319, 0.9058], ["C", "2i", 0.456, 0.4723, 0.7907], ["O", "2i", 0.133, 0.2934, 0.8931], ["O", "2i", 0.4786, 0.7725, 0.9891], ["N", "2i", 0.0842, 0.0047, 0.2141], ["N", "2i", 0.2334, 0.1225, 0.2355], ["H", "2i", 0.1632, 0.1607, 0.6626], ["H", "2i", 0.3289, 0.6403, 0.7959], ["H", "2i", 0.3246, 0.2211, 0.3983], ["H", "2i", 0.3483, 0.1813, 0.1542], ["H", "2i", 0.3183, 0.5534, 0.2013], ["H", "2i", 0.5922, 0.5469, 0.3049]], "relaxed_in": "r²SCAN+rVV10", "starting_structure": "a measured one from the Crystallography Open Database"}, "ground_state": {"method": "r²SCAN+rVV10", "program": "our DFT code", "energy_above_hull_meV_per_atom": 179, "magnetic_order": "none"}, "notes_on_the_results": {"notes": ["The limits are from vacancies of Cd, C, O, N and H; the vacancies of whole C₆N₄H₆ and C₂H₃O₂ groups; interstitial Cd, C, O, N and H; the antisites Cd on C, Cd on O, Cd on N, Cd on H, C on Cd, C on O, C on N, C on H, O on Cd, O on C, O on N, O on H, N on Cd, N on C, N on O, N on H, H on Cd, H on C, H on O and H on N. Of the sites of C and H, only three each were calculated. Net charges are in brackets, with any spin. The elements' usual charges are no guide here, so each is taken with its electrons paired at growing charges of both signs, up to one that is too great for it, and beyond 4 only as far as its ions' full charges lead. Unpaired electrons are tried where one of those states has a level for them. A listed state needn't be the defect's stable one anywhere in the gap, and at a high charge may include carriers that the host traps beside it. A defect that rebuilds its bonds in a way that wasn't calculated may cost less, which would make a limit too hopeful. No group was calculated as an interstitial. The supercell has 93 atoms, and its images lie 9.7 Å apart. There, at one mean-value k-point, away from Γ, VASP relaxed 570 defect structures with PBEsol, and then, with r²SCAN+rVV10, each defect's best at each charge that it held. A relaxation stops, often at its first step in the second functional, once it is predicted to gain under 4 meV more in the first or 8 meV in the second, and that gain is counted. One that runs out of steps may have up to 50 meV left. The size correction (after Kumagai and Oba) uses a static permittivity of 3.1 to 4.7 by axis.", "Aligned by the mean electrostatic potential, HSE06's valence-band top lies 0.38 eV below r²SCAN+rVV10's, and its conduction-band bottom 0.42 eV above r²SCAN+rVV10's, whose gap is 4.13 eV with the supercell's settings. The chemical potentials are bounded by the crystal's competing phases, calculated in our DFT code with r²SCAN+rVV10 at 0 K, and by H₂, N₂ and O₂ at 1000 K and 1 bar, with free energies from CODATA and the NIST-JANAF tables. Any lower form of its own formula is ignored. These energies put the crystal 179 meV per atom above its competing phases of other formulas, so it is taken as level with them, which narrows the chemical potentials' range or fixes them. No growth is in equilibrium with so unstable a crystal. Its own atoms' chemical potentials are on average 0.18 eV higher than those that are used, and one element's may be many times that, which could shift a limit either way.", "p-type limit: 1.97 eV, counted from the valence-band top into the gap. With the Fermi level there, N on C (+) costs nothing. This is with chemical potentials, counted from the elements at 0 K, of −0.07 eV for Cd, 0.00 eV for C, −2.56 eV for O, −0.32 eV for N and −0.38 eV for H, in equilibrium with elemental C, solid CdO from the Materials Project, solid NH₃ from the Materials Project, solid NH₄CH₂O₂N from the Materials Project and solid Cd(OH)₂ from the Materials Project. By these energies the crystal can't form from H₂, N₂ and O₂ at 1000 K and 1 bar (−0.71 eV for H, −1.03 eV for N and −1.10 eV for O), so the growth that needs the least of those gases is taken, whether or not it is the best. For p-type doping it is usually the worst.", "In that growth, with the Fermi level at the valence-band top, the formation energies, in the order in which the donors would pin it, are −1.97 eV for N on C (+), −1.93 eV for the C₂H₃O₂ vacancy (+), −1.47 eV for interstitial H (+), −0.85 eV for H on O (+), −1.29 eV for O on C (2+), −1.25 eV for interstitial Cd (2+), −0.33 eV for Cd on H (+), −0.45 eV for Cd on O (2+), 0.50 eV for Cd on C (2+), 0.64 eV for interstitial C (2+), 0.71 eV for Cd on N (2+, spin 1/2), 0.41 eV for O on N (+), 0.41 eV for interstitial Cd (+, spin 1/2), 0.42 eV for H on C (+), 0.73 eV for H on N (+, spin 1/2), 0.81 eV for O on H (+), 2.82 eV for Cd on N (3+), 1.95 eV for N on H (2+), 1.11 eV for the H vacancy (+), 2.47 eV for H on N (2+), 1.29 eV for interstitial N (+), 2.75 eV for C on H (2+, spin 1/2), 1.52 eV for Cd on O (+, spin 1/2), 1.78 eV for N on H (+, spin 1/2), 5.49 eV for interstitial N (3+), 3.84 eV for interstitial N (2+, spin 1/2), 1.93 eV for Cd on C (+, spin 1/2), 1.98 eV for the N vacancy (+), 2.07 eV for C on N (+), 2.18 eV for C on H (+), 2.18 eV for N on O (+), 5.11 eV for interstitial O (2+), 5.24 eV for C on O (2+), 3.68 eV for C on O (+, spin 1/2) and 3.83 eV for interstitial O (+, spin 1/2). Where a defect costs more at a greater charge, by these energies it never takes that charge with the Fermi level in the gap. For the C vacancy (2+), the O vacancy (2+), a lower form of the H vacancy (+), interstitial C (+), a lower form of interstitial O (2+), a lower form of Cd on C (2+), Cd on C (4+), a lower form of Cd on O (2+), Cd on O (4+), Cd on N (+), C on Cd (2+), C on O (4+), C on H (3+), N on Cd (+), a lower form of N on H (2+), N on H (4+) and a lower form of H on C (+) there is only a rough estimate from PBEsol, by which each would pin the Fermi level later. N on C (+) has 3 H at 1.02 to 1.08 Å, where C had 3 H at 1.09 Å, and lies 0.6 Å off the site, and 2 H atoms have moved 1.0 to 1.2 Å off their sites.", "n-type limit: not settled, since the whole cell rearranged around the C₆N₄H₆ vacancy (2−), which might pin first. The structures that did settle put it at 1.60 eV or more, counted from the conduction-band bottom into the gap. With the Fermi level at that value, C on N (−) costs nothing. This is in the same growth.", "In that growth, with the Fermi level at the conduction-band bottom, the formation energies, in the order in which the acceptors would pin it, are −1.60 eV for C on N (−), −1.38 eV for N on O (−), −1.19 eV for O on H (−), −0.68 eV for O on N (−), −0.63 eV for H on N (−, spin 1/2), −0.56 eV for the H vacancy (−), −0.54 eV for interstitial H (−), −0.91 eV for the Cd vacancy (2−), −0.14 eV for H on Cd (−), −0.05 eV for the N vacancy (−), −0.08 eV for H on N (2−), 0.03 eV for H on C (−), 0.15 eV for the C₂H₃O₂ vacancy (2−, spin 1/2), 0.30 eV for O on N (2−, spin 1/2), 0.32 eV for interstitial O (2−), 0.67 eV for the C₂H₃O₂ vacancy (3−), 0.62 eV for H on Cd (2−, spin 1/2), 0.36 eV for N on C (−), 0.76 eV for C on O (2−), 0.78 eV for O on C (2−), 0.88 eV for the N vacancy (2−, spin 1/2), 1.02 eV for N on H (2−), 0.57 eV for O on C (−, spin 1/2), 1.21 eV for the C vacancy (2−), 1.90 eV for O on N (3−), 1.41 eV for Cd on N (2−, spin 1/2), 0.73 eV for N on H (−, spin 1/2), 0.76 eV for the C vacancy (−, spin 1/2), 0.79 eV for Cd on H (−), 1.58 eV for O on Cd (2−), 1.62 eV for interstitial C (2−), 2.53 eV for the N vacancy (3−), 1.87 eV for Cd on C (2−), 2.80 eV for H on Cd (3−), 1.97 eV for N on Cd (2−, spin 1/2), 1.09 eV for H on O (−), 2.41 eV for the O vacancy (2−), 1.29 eV for the O vacancy (−, spin 1/2), 3.99 eV for H on C (3−), 1.36 eV for Cd on N (−), 1.37 eV for interstitial N (−), 4.46 eV for C on H (3−), 3.17 eV for H on C (2−, spin 1/2), 3.21 eV for C on H (2−, spin 1/2), 1.61 eV for C on O (−, spin 1/2), 1.63 eV for interstitial Cd (−, spin 1/2), 1.70 eV for C on H (−), 1.71 eV for interstitial C (−, spin 1/2), 2.02 eV for Cd on C (−, spin 1/2), 2.38 eV for the Cd vacancy (−, spin 1/2), 3.49 eV for O on Cd (−, spin 1/2) and 3.77 eV for N on Cd (−). Where a defect costs more at a greater charge, by these energies it never takes that charge with the Fermi level in the gap. For a lower form of the O vacancy (2−), the C₂H₃O₂ vacancy (−), interstitial C (4−), interstitial O (−), interstitial N (3−), Cd on C (4−), Cd on O (2−), a lower form of Cd on N (−), Cd on N (3−), a lower form of Cd on H (−), Cd on H (3−), C on Cd (2−), a lower form of C on O (2−), a lower form of C on H (3−), a lower form of N on Cd (−), N on Cd (3−), a lower form of N on H (2−), a lower form of H on Cd (3−), a lower form of H on C (3−), a lower form of H on O (−), H on O (3−) and H on N (4−) there is only a rough estimate from PBEsol, by which each would pin the Fermi level later. C on N (−) has 1 H at 1.08 Å, where N had 1 H at 1.05 Å.", "HSE06 often falls short in a gap this wide. DD-RSH-CAM, a hybrid whose exact exchange follows the crystal's screening in r²SCAN, puts the band edges 6.8 eV apart, by our DFT code and without spin–orbit coupling. In oxides that is often 0.5 eV or more too wide. With its edges in place of HSE06's, the same defects would give a p-type limit of 2.94 eV. In our tests on four oxides and nitrides, published n-type limits lay within about 0.2 eV of DD-RSH-CAM's, and three p-type ones between the two hybrids'.", "The Cd vacancy (2+), the C vacancy (4+), the C vacancy (3+), the O vacancy (4+), the O vacancy (3+), the N vacancy (3+), the N vacancy (2+), the H vacancy (3+), the H vacancy (2+), the C₆N₄H₆ vacancy (2+), the C₆N₄H₆ vacancy (+), the C₂H₃O₂ vacancy (3+), the C₂H₃O₂ vacancy (2+), interstitial Cd (4+), interstitial Cd (3+), interstitial C (4+), interstitial C (3+), interstitial O (4+), interstitial O (3+), interstitial H (3+), interstitial H (2+), Cd on C (6+), Cd on C (3+), Cd on C (5+), Cd on N (5+), Cd on N (4+), Cd on H (3+), Cd on H (2+), C on Cd (4+), C on N (3+), C on N (2+), O on Cd (2+), O on Cd (+), O on C (4+), O on C (3+), O on N (3+), O on N (2+), O on H (3+), O on H (2+), N on Cd (3+), N on C (3+), N on C (2+), N on O (3+), N on O (2+), H on Cd (+), H on C (3+), H on C (2+), H on O (3+), H on O (2+), H on N (4+) and H on N (3+) are left out, since each doesn't hold that charge here, and takes electrons from the valence band or from distant atoms. The Cd vacancy (4−), the Cd vacancy (3−), the C vacancy (4−), the C vacancy (3−), the O vacancy (4−), the O vacancy (3−), the H vacancy (3−), the H vacancy (2−), the C₆N₄H₆ vacancy (4−), the C₆N₄H₆ vacancy (3−), interstitial Cd (2−), interstitial O (4−), interstitial O (3−), interstitial H (3−), interstitial H (2−), Cd on O (4−), C on Cd (4−), C on O (4−), C on O (3−), C on N (3−), C on N (2−), C on H (5−), C on H (4−), O on Cd (4−), O on Cd (3−), O on C (4−), O on C (3−), O on H (3−), O on H (2−), N on Cd (5−), N on C (3−), N on C (2−), N on O (3−), N on O (2−), N on H (4−), N on H (3−) and H on O (2−) are left out, since each doesn't hold that charge here, and gives electrons to the conduction band or to distant atoms. Whether a defect holds a charge was tested only in PBEsol or r²SCAN, so a state that is left out might be held with the Fermi level between r²SCAN's band edge and HSE06's. A hole or an electron in a wide orbital that is made of a band's own states is taken to move with that band's edge from r²SCAN to HSE06. The formation energies above include that change, which is 0.77 eV for interstitial O (2+), 0.77 eV for Cd on N (3+), 0.77 eV for C on O (2+), 0.77 eV for C on N (+), 0.77 eV for H on N (2+), 0.38 eV for the Cd vacancy (−, spin 1/2), 0.84 eV for the N vacancy (3−), 0.42 eV for the N vacancy (2−, spin 1/2), 0.42 eV for interstitial Cd (−, spin 1/2), 0.84 eV for O on N (3−), 0.42 eV for O on N (2−, spin 1/2) and 0.84 eV for H on Cd (3−).", "The remaining notes are on the crystal's structure and ground state.", "Its volume ends 7% smaller and its cell's b ends 7% shorter than in the measured structure from which it began. The calculation leaves out thermal and zero-point expansion."]}, "run_times": {"this_property": ["Our DFT code, r²SCAN single point (31 atoms, 30 k-points): 12 s on 4 vCPUs (AMD EPYC).", "Our DFT code, r²SCAN single point (31 atoms, 144 k-points): 13 s on 16 vCPUs (AMD EPYC).", "Our DFT code, r²SCAN single point with band energies, 2 runs (31 atoms, 30 k-points): 7 s (bands at 29 k-points) and 16 s (bands at 129 k-points) on 16 vCPUs (AMD EPYC).", "Our DFT code, HSE06 single point with band energies (31 atoms, 24 k-points, bands at 1 k-point): 2.2 min on 16 vCPUs (Intel Xeon).", "Our DFT code, r²SCAN single point with band energies (31 atoms, 72 k-points, bands at 4 k-points): 10 s on 16 vCPUs (Intel Xeon).", "Our DFT code, r²SCAN DFPT Γ-point phonons, permittivity and Born charges with their ground state (31 atoms, 30 k-points, further k-points of its own for the field's response): 81 s on 16 vCPUs (Intel Xeon).", "pydefect, finite-size charge corrections, 657 runs: 1 to 4 s each on 4 vCPUs, summing to 22 min.", "Our DFT code, r²SCAN DFPT permittivity and Born charges with their ground state (31 atoms, 30 k-points, further k-points of its own for the field's response): 20 s on 16 vCPUs (Intel Xeon).", "Our DFT code, RPA@r²SCAN dielectric matrix at one q-point with its ground state (31 atoms, 4 k-points, 1,307 empty bands, 150 eV screening cutoff): 80 s on 16 vCPUs (Intel Xeon).", "Our DFT code, DD-RSH-CAM single point (31 atoms, 24 k-points): 95 s on 16 vCPUs (Intel Xeon).", "Our DFT code, DD-RSH-CAM's screened stand-in single point with band energies (31 atoms, 24 k-points, bands at 1 k-point): 1.8 min on 16 vCPUs (Intel Xeon).", "Its runs, timed or not, include those on the perfect crystal, and any on an element, but not those behind its hull of competing phases."]}}